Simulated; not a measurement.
{"series": "The Cu adatom on Cu (fcc)", "what_changes": "the face", "about": "These values are gathered from the members' own records, and the series may have further members that aren't given here. A pair of members is compared in the methods that have both. The methods disagree on it if two put it in opposite orders, each by more than any stated margin, and it's otherwise too close to tell if one is within that margin. Signs are counted likewise. A percentage is null where the mean size is within the margin. Agreement between methods doesn't show that they're right.", "quantities": [{"quantity": "its migration barrier in the easiest direction, in eV", "methods_and_checks": ["Plane-wave DFT, on the structures of each member's meta-GGA, which began from a learned potential's search. PBEsol and RPBE are single points. A migration barrier is the highest saddle of the lowest route found on which the defect advances without end, over the lowest form that has the same atoms, which needn't lie on that route. The faces are bare and relaxed, and are ideal cuts unless a note says otherwise. A plane's energy here is the mean of an ideal cut's two sides, so a single face of another plane can be lower. This method missed its lab check. The main method differed from 11 measured barriers of a metal's own adatom, on faces of Al, Cu, Ir, Rh and W, by 22% on average (9 too high), and gave no value for 1 more. Our limit for passing is 20%. Vacancies, formation energies and compounds' faces are unchecked."], "members": [{"member": "(100)", "note": "Its cell has 175 sites.", "r²SCAN": 0.61, "PBEsol": 0.63, "RPBE": 0.51}, {"member": "(110)", "note": "Its cell has 160 sites.", "r²SCAN": 0.3, "PBEsol": 0.31, "RPBE": 0.26}, {"member": "(111)", "note": "Its cell has 150 sites.", "r²SCAN": 0.05, "PBEsol": 0.05, "RPBE": 0.05}, {"member": "(210)", "note": "Its cell has 180 sites. In r²SCAN the Cu adatom on (210) forms for under 0.15 eV in the larger slab, so in equilibrium this face wouldn't stay as it was cut. In r²SCAN the Cu vacancy on (210) forms for under 0.15 eV in the larger slab, so in equilibrium this face wouldn't stay as it was cut.", "r²SCAN": 0.73, "PBEsol": 0.76, "RPBE": 0.6}, {"member": "(311)", "note": "Its cell has 165 sites.", "r²SCAN": 0.35, "PBEsol": 0.35, "RPBE": 0.28}, {"member": "(331)", "note": "Its cell has 180 sites.", "r²SCAN": 0.34, "PBEsol": 0.36, "RPBE": 0.3}], "agreement": {"margin": 0.05, "all methods": {"on_each_member's_sign": {"agree": 5, "disagree": 0, "too_close_to_tell": 1}, "on_each_pair's_order": {"agree": 12, "disagree": 0, "too_close_to_tell": 3}}, "PBEsol against r²SCAN": {"on_each_member's_sign": {"agree": 5, "disagree": 0, "too_close_to_tell": 1}, "on_each_pair's_order": {"agree": 12, "disagree": 0, "too_close_to_tell": 3}, "mean_difference": 0.0133, "mean_absolute_difference_as_percent_of_the_mean_size": 3.4, "mean_absolute_difference_in_changes_between_members_as_percent_of_their_mean_size": 5.1}, "RPBE against r²SCAN": {"on_each_member's_sign": {"agree": 5, "disagree": 0, "too_close_to_tell": 1}, "on_each_pair's_order": {"agree": 12, "disagree": 0, "too_close_to_tell": 3}, "mean_difference": -0.0633, "mean_absolute_difference_as_percent_of_the_mean_size": 16.0, "mean_absolute_difference_in_changes_between_members_as_percent_of_their_mean_size": 19.8}}}, {"quantity": "its activation energy in the easiest direction, with its effective formation from the bulk at the exact composition, in eV", "methods_and_checks": ["Plane-wave DFT, on the structures of each member's meta-GGA, which began from a learned potential's search. PBEsol and RPBE are single points. A migration barrier is the highest saddle of the lowest route found on which the defect advances without end, over the lowest form that has the same atoms, which needn't lie on that route. The faces are bare and relaxed, and are ideal cuts unless a note says otherwise. A plane's energy here is the mean of an ideal cut's two sides, so a single face of another plane can be lower. This method missed its lab check. The main method differed from 11 measured barriers of a metal's own adatom, on faces of Al, Cu, Ir, Rh and W, by 22% on average (9 too high), and gave no value for 1 more. Our limit for passing is 20%. Vacancies, formation energies and compounds' faces are unchecked."], "members": [{"member": "(100)", "note": "Its cell has 175 sites.", "r²SCAN": 1.3, "PBEsol": 1.35, "RPBE": 1.05}, {"member": "(110)", "note": "Its cell has 160 sites.", "r²SCAN": 0.59, "PBEsol": 0.62, "RPBE": 0.48}, {"member": "(111)", "note": "Its cell has 150 sites.", "r²SCAN": 0.94, "PBEsol": 1.0, "RPBE": 0.74}, {"member": "(311)", "note": "Its cell has 165 sites.", "r²SCAN": 0.57, "PBEsol": 0.59, "RPBE": 0.46}, {"member": "(331)", "note": "Its cell has 180 sites.", "r²SCAN": 0.64, "PBEsol": 0.67, "RPBE": 0.53}], "agreement": {"margin": 0.05, "all methods": {"on_each_member's_sign": {"agree": 5, "disagree": 0}, "on_each_pair's_order": {"agree": 8, "disagree": 0, "too_close_to_tell": 2}}, "PBEsol against r²SCAN": {"on_each_member's_sign": {"agree": 5, "disagree": 0}, "on_each_pair's_order": {"agree": 8, "disagree": 0, "too_close_to_tell": 2}, "mean_difference": 0.038, "mean_absolute_difference_as_percent_of_the_mean_size": 4.7, "mean_absolute_difference_in_changes_between_members_as_percent_of_their_mean_size": 5.5}, "RPBE against r²SCAN": {"on_each_member's_sign": {"agree": 5, "disagree": 0}, "on_each_pair's_order": {"agree": 8, "disagree": 0, "too_close_to_tell": 2}, "mean_difference": -0.156, "mean_absolute_difference_as_percent_of_the_mean_size": 19.3, "mean_absolute_difference_in_changes_between_members_as_percent_of_their_mean_size": 20.4}}}]}